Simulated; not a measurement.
{"formula": "Mg2TeSe", "space_group": "Cm", "property": "surface energy and band edges", "of": {"face": "(2 0 -1)", "terminations": ["Te, with Mg at 0.52 Å beneath it as cut", "Mg, with Te at 0.35 Å beneath it as cut"]}, "method": {"name": "r²SCAN+rVV10 on a slab", "program": "dft"}, "notes": ["The cut breaks 4.8 Mg–Te (2.78 Å) and 2.4 Mg–Se (2.58 Å) bonds per nm², for the two new faces together.", "The slab's two sides differ, so its energy and stress are their means, and any pair of numbers is in the order of the terminations.", "The slab is bare and stoichiometric. A learned potential (PET-OMat) chose its cut.", "The values leave out spin–orbit coupling.", "The remaining notes are on the crystal's structure and ground state.", "The gap in r²SCAN+rVV10 is typically 20 to 30% too narrow, by our tests.", "With spin–orbit coupling a gap in r²SCAN+rVV10 is usually too narrow, so it needn't be nearer the real one than the gap without."], "caution": "Some of these results are doubtful; see the notes after them.", "structure": {"cell": {"a": 14.476, "b": 4.377, "c": 7.567, "beta": 100.3}, "sites": [["Mg", "2a", 0, 0, 0], ["Mg", "2a", 0.2345, 0, 0.7426], ["Mg", "2a", 0.4795, 0, 0.4596], ["Mg", "2a", 0.7451, 0, 0.2121], ["Te", "2a", 0.4294, 0, 0.7971], ["Te", "2a", 0.6741, 0, 0.5307], ["Se", "2a", 0.1814, 0, 0.0488], ["Se", "2a", 0.9257, 0, 0.2862]], "relaxed_in": "r²SCAN+rVV10", "starting_structure": "a calculated one from the Alexandria database", "slab": {"atoms": 32, "thickness_A": 22.7, "surface_cell": {"a": 4.38, "b": 9.74, "gamma": 77.0}}}, "values": {"mean_surface_energy_J_per_m2": null, "ionisation_energy_eV": null, "electron_affinity_eV": null}, "ground_state": {"method": "r²SCAN+rVV10", "program": "dft", "energy_above_hull_meV_per_atom": 26, "magnetic_order": "none"}, "notes_on_the_results": {"notes": ["As cut, the slab has an electric field inside, from a polar cut or from charge that passes between its sides, and it wasn't relaxed. Another termination of this face needn't have one. Such a field tilts a slab's levels, and makes its energy depend on its thickness. So its figures are unreliable, and none is given as a value."], "on_the_method": {"known_error": "None applies, since it gives no value."}}, "run_times": {"this_property": ["The learned potential PET-OMat, first guess at the structure, which DFT may not use (8 atoms): 7 s on 4 vCPUs (AMD EPYC).", "The learned potential PET-OMat, screening and relaxations of candidate slabs, 5 runs (at most 128 atoms): from 48 s (1 face) to 4.4 min (15 faces) on 16 vCPUs, summing to 8.2 min.", "r²SCAN+rVV10 relaxation in a fixed cell, 6 runs (cell with vacuum): from 32 s (40 atoms, 4 k-points, 5 steps) to 86 s (64 atoms, 6 k-points, 4 steps) on 16 vCPUs (AMD EPYC), summing to 5.5 min.", "r²SCAN+rVV10 single point, 21 runs: from 14 s (16 atoms, 36 k-points) to 3.0 min (48 atoms, 56 k-points, cell with vacuum) on 16 vCPUs (AMD EPYC), summing to 20 min.", "r²SCAN+rVV10 single point, 5 runs: from 13 s (8 atoms, 55 k-points) to 29 s (40 atoms, 2 k-points, cell with vacuum) on 4 vCPUs (AMD EPYC), summing to 90 s.", "r²SCAN+rVV10 single point with band energies, 3 runs (64 atoms, cell with vacuum): from 83 s to 2.2 min (both of those: 6 k-points, bands at 17 k-points) on 16 vCPUs (AMD EPYC), summing to 5.4 min.", "r²SCAN+rVV10 single point with band energies, 2 runs (8 atoms, bands at 1 k-point): 12 s (36 k-points) and 13 s (48 k-points) on 4 vCPUs (AMD EPYC).", "HSE06 single point with band energies (8 atoms, 48 k-points, bands at 1 k-point): 27 s on 16 vCPUs (Intel Xeon).", "HSE06 single point, 3 runs (40 atoms, cell with vacuum): from 50 s (2 k-points) to 97 s (3 k-points) on 16 vCPUs (AMD EPYC), summing to 3.6 min.", "Together these used 12 vCPU-hours.", "These runs were for 7 cuts of its faces together."]}}